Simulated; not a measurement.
{"reaction": "AlMeCl2(NH3) → AlMeCl2 + NH3", "what": "Loss of NH3 from amminedichloro(methyl)aluminium as a neutral molecule, in the gas", "ligands": {"Me": "methyl", "NH3": "ammine"}, "about": "Each species is calculated as one uncharged molecule in vacuum, in its lowest form found, whatever its form in a real solid, liquid or vapour. Molecules are chosen to fill series, and some have never been made.", "series": ["Loss of L from AlMeCl2L as a neutral molecule, in the gas"], "method": {"program": "The DFT code, in Gaussian basis sets, with all electrons and scalar relativity (X2C).", "structures": "Shapes, conformers and spins were searched with the learned potential OrbMol-v2. The lowest few of each spin were then relaxed in PBE0-D3(BJ), which also gave the harmonic vibrations. That used x2c-TZVPPall on C and H, and the energies' basis on other atoms.", "energies": "Single points on those structures, each with a search for lower electronic states, in x2c-TZVPPall (quadruple zeta from K on) with added diffuse functions, and with no counterpoise correction. Open shells are unrestricted, and so is a singlet where that lowers it. Each species has the spin that is lowest in ωB97M-V, which is the main method. ωB97M(2) is a double hybrid.", "CCSD(T)": "On restricted Hartree–Fock orbitals, in x2c-TZVPPall, plus MP2's change on going to x2c-QZVPPall with added diffuse functions. Hf to Hg instead have cc-pwCVTZ-PP and cc-pwCVQZ-PP, with core potentials. The valence is correlated, with any shells just under it, and the rest is frozen. It isn't extrapolated to a complete basis.", "thermal_terms": "An ideal gas at 1 bar, of rigid rotors with PBE0-D3(BJ)'s unscaled harmonic vibrations. The entropy of modes under about 100 cm⁻¹ is damped by Grimme's formula. Only one conformer counts, so entropies and free energies of floppy molecules are rough. All the methods share these terms, and the spin–orbit shift.", "charges_and_bond_orders": "Intrinsic charges and spin populations come from the DFT code's own form of intrinsic atomic orbitals, and bond orders are Wiberg–Mayer indices in similar orbitals.", "spin_orbit_coupling": "Only degenerate radicals' first-order lowering is counted, from their PBE0 orbitals, or for a free atom from the DFT code's built-in PBE atom."}, "check_against_measurements": "On 25 measured binding enthalpies of neutral ligands (mostly CO on transition metals, and amines and ethers on group 13), ωB97M-V is off by a mean of 13 kJ/mol (12%), and misses the marks that were set beforehand. Its changes between like molecules are 52% off, and 23 of the 27 clear ones have the right sign. The other methods' mean errors are PBE0-D3(BJ) 14% (a miss), r²SCAN-D4 17% (a miss), ωB97M(2) 27% (a miss), CCSD(T) 9.9% on 18. CCSD(T)'s leaves out 2 cases with a free Cu atom or opposed spins, withheld by a rule made after this check showed that such values can be far off.", "check_of_the_search": "Of 139 random reactions that were searched again, with 2.5 times the effort and other random starts, 0 of 263 species and 2 of 32 saddles came out over 4 kJ/mol lower. The largest fall in a barrier was 41 kJ/mol (13%). The reaction enthalpies moved by a mean of 0.1 kJ/mol (0.04%). That leaves out 1 whose repeat hadn't ended.", "products_less_reactants": {"enthalpy_at_298_K_kJ_per_mol": {"ωB97M-V": 131.5, "PBE0-D3(BJ)": 134.4, "r²SCAN-D4": 134.9, "ωB97M(2)": 132.0, "CCSD(T)": 131.9}, "agreement": "The 5 values agree on its sign. They span 3 kJ/mol, or 3% of ωB97M-V's.", "its_parts_kJ_per_mol": {"ωB97M-V electronic energy": 141.1, "spin–orbit shift": 0.0, "PBE0-D3(BJ) zero-point energy": -12.9, "heating to 298 K": 3.3}, "PBE0-D3(BJ)_entropy_at_298_K_J_per_mol_K": 147, "ωB97M-V_Gibbs_energy_at_1_bar_kJ_per_mol": {"298 K": 88, "500 K": 58, "700 K": 29}, "D3(BJ)_dispersion's_part_of_PBE0's_value_kJ_per_mol": 9.1}, "the_broken_bond_in_PBE0-D3(BJ)": {"ligand": "NH3", "distances_Å": {"Al–N": 2.021}, "bond_order": 0.4, "relaxed_force_constant_N_per_m": 128, "ligand's_intrinsic_charge_e": 0.25, "ligand's_Bader_charge_e": 0.03, "electronic_energy_to_part_the_unrelaxed_fragments_kJ_per_mol": 169, "their_relaxation_afterwards_kJ_per_mol": {"the rest": -25, "the ligand": 0}}, "ceilings_on_the_rate": {"method": "A rough ceiling, as no path was searched: the equilibrium constant, times the rate at which the two products would rejoin if every collision of hard spheres 5 Å across did so, and at most kT/h. A barrier to rejoining, a change of spin or the need to line up makes the real rate lower, perhaps by powers of ten. It's the forward rate alone, in the high-pressure limit, so a small molecule at a reactor's pressure can be far slower, and a surface far faster. The rates aren't checked against measurements, and an error of 10 kJ/mol changes one 8-fold at 300 °C. The methods share their entropies, whose error can be tenfold too, and isn't in the spread.", "200 °C": {"log10_of_the_rate_per_s": {"ωB97M-V": 3.2, "PBE0-D3(BJ)": 2.9, "r²SCAN-D4": 2.8, "ωB97M(2)": 3.1, "CCSD(T)": 3.1}, "spread_across_methods_in_powers_of_ten": 0.4, "in_ωB97M-V": {"set_by": "the products' parting", "ΔH_kJ_per_mol": 130, "log10_of_the_prefactor_of_exp(−ΔH/RT)_per_s": 17.6}}, "300 °C": {"log10_of_the_rate_per_s": {"ωB97M-V": 5.7, "PBE0-D3(BJ)": 5.4, "r²SCAN-D4": 5.4, "ωB97M(2)": 5.6, "CCSD(T)": 5.6}, "spread_across_methods_in_powers_of_ten": 0.3, "in_ωB97M-V": {"set_by": "the products' parting", "ΔH_kJ_per_mol": 129, "log10_of_the_prefactor_of_exp(−ΔH/RT)_per_s": 17.4}}, "400 °C": {"log10_of_the_rate_per_s": {"ωB97M-V": 7.4, "PBE0-D3(BJ)": 7.2, "r²SCAN-D4": 7.1, "ωB97M(2)": 7.4, "CCSD(T)": 7.4}, "spread_across_methods_in_powers_of_ten": 0.3, "in_ωB97M-V": {"set_by": "the products' parting", "ΔH_kJ_per_mol": 128, "log10_of_the_prefactor_of_exp(−ΔH/RT)_per_s": 17.3}}}, "species": [{"species": "AlMeCl2(NH3)", "name": "amminedichloro(methyl)aluminium", "formula": "CH6AlCl2N", "spin": "singlet", "starts_relaxed": {"by the learned potential": 32, "by DFT, until clearly higher": 2}, "in_PBE0-D3(BJ)": {"bonds_to_the_centre": [{"ligand": "Me", "count": 1, "distances_Å": {"Al–C": 1.943}, "bond_order": 0.79, "relaxed_force_constant_N_per_m": 238, "ligand's_intrinsic_charge_e": -0.4}, {"ligand": "Cl", "count": 2, "distances_Å": {"Al–Cl": 2.137}, "bond_order": 0.83, "relaxed_force_constant_N_per_m": 209, "ligand's_intrinsic_charge_e": -0.44}, {"ligand": "NH3", "count": 1, "distances_Å": {"Al–N": 2.021}, "bond_order": 0.4, "relaxed_force_constant_N_per_m": 128, "ligand's_intrinsic_charge_e": 0.25}], "angles_degrees": {"C–Al–Cl": [118], "C–Al–N": [107], "Cl–Al–Cl": [114], "Cl–Al–N": [98]}, "centre's_charge_e": {"intrinsic": 1.03, "Bader": 2.4}, "dipole_moment_D": 5.97, "highest_filled_level_eV": -7.96, "orbital_gap_eV": 6.89, "zero_point_energy_kJ_per_mol": 205.2, "entropy_at_298_K_J_per_mol_K": 389, "strongest_harmonic_infrared_bands_[cm⁻¹,km/mol]": [[501, 86], [725, 172], [734, 123], [1272, 207], [1644, 60]], "atoms_Å": "Al 0.000 0.000 0.000; C -0.481 -0.851 -1.679; H -1.560 -0.830 -1.859; H -0.010 -0.332 -2.518; H -0.149 -1.892 -1.724; Cl -0.845 1.916 0.429; Cl 2.006 -0.238 0.697; N -0.921 -1.032 1.474; H -0.631 -2.003 1.507; H -1.932 -1.000 1.397; H -0.667 -0.606 2.360"}}, {"species": "AlMeCl2", "name": "dichloro(methyl)aluminium", "formula": "CH3AlCl2", "spin": "singlet", "starts_relaxed": {"by the learned potential": 24, "by DFT, until clearly higher": 3}, "in_PBE0-D3(BJ)": {"bonds_to_the_centre": [{"ligand": "Me", "count": 1, "distances_Å": {"Al–C": 1.927}, "bond_order": 0.84, "relaxed_force_constant_N_per_m": 249, "ligand's_intrinsic_charge_e": -0.35}, {"ligand": "Cl", "count": 2, "distances_Å": {"Al–Cl": 2.09}, "bond_order": 0.95, "relaxed_force_constant_N_per_m": 259, "ligand's_intrinsic_charge_e": -0.37}], "angles_degrees": {"C–Al–Cl": [121, 122], "Cl–Al–Cl": [116]}, "centre's_charge_e": {"intrinsic": 1.09, "Bader": 2.35}, "dipole_moment_D": 2.06, "highest_filled_level_eV": -8.89, "orbital_gap_eV": 7.95, "zero_point_energy_kJ_per_mol": 101.7, "entropy_at_298_K_J_per_mol_K": 343, "strongest_harmonic_infrared_bands_[cm⁻¹,km/mol]": [[421, 20], [569, 106], [664, 36], [701, 89], [720, 125]], "atoms_Å": "Al 0.000 0.000 0.000; C -1.059 0.596 1.495; H -0.999 -0.094 2.337; H -2.108 0.681 1.201; H -0.736 1.586 1.824; Cl 0.456 1.287 -1.582; Cl 0.739 -1.949 -0.143"}}, {"species": "NH3", "name": "ammonia", "formula": "H3N", "smiles": "N", "spin": "singlet"}], "run_times": ["search over shapes, conformers and spins, with the learned potential OrbMol-v2, 3 runs (4 to 11 atoms): 11 to 86 s each on 4 vCPUs (AMD EPYC).", "PBE0-D3(BJ) relaxations and vibrations, in the DFT code, 3 runs (4 to 11 atoms): 7 to 127 s each on 4 vCPUs (AMD EPYC).", "single points in four functionals, with PBE0's charges and bond orders, in the DFT code, 3 runs (4 to 11 atoms): 15 to 78 s each on 4 vCPUs (AMD EPYC).", "CCSD(T) in a triple-zeta basis, and MP2 in a quadruple-zeta one, in the DFT code (11 atoms): 31 s on 16 vCPUs (AMD EPYC).", "CCSD(T) in a triple-zeta basis, and MP2 in a quadruple-zeta one, in the DFT code (7 atoms): 20 s on 8 vCPUs (AMD EPYC).", "CCSD(T) in a triple-zeta basis, and MP2 in a quadruple-zeta one, in the DFT code (4 atoms): 3 s on 4 vCPUs (AMD EPYC).", "PBE0-D3(BJ) single points of the two unrelaxed fragments, in the DFT code (7 atoms): 8 s on 4 vCPUs (AMD EPYC)."]}